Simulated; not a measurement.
{"formula": "Li3LaBi2S6", "space_group": "C2/m", "property": "spin–orbit splittings at the band edges", "method": {"name": "r²SCAN with spin–orbit coupling", "program": "dft", "known_error": "In our tests on 11 semiconductors with no atom heavier than tellurium, r²SCAN's split-off energies were typically 5% under the measured ones (in Carrier and Wei, arXiv:cond-mat/0403409), while its gaps are usually too narrow, and its spin splittings have had only one test against measurement (Sakano et al., arXiv:1205.3005)."}, "notes": ["The bands, and so the gap, were made self-consistent with spin–orbit coupling, with no atom moved.", "The crystal has an inversion, which with time reversal keeps every level twofold, so no band's spins are split.", "Coordinates of k are in the reciprocal axes of the conventional cell.", "The remaining notes are on the crystal's structure and ground state.", "Without spin–orbit coupling, the gap in r²SCAN of a compound of Pb, Bi or Po can be far wider than the real one, as it is in PbTe and Bi₂Te₃.", "With spin–orbit coupling a gap in r²SCAN is usually too narrow, so it needn't be nearer the real one than the gap without."], "values": {"r²SCAN_gap_without_the_coupling_eV": 2.41, "r²SCAN_gap_with_the_coupling_eV": 1.76, "valence_top_at": "zone-boundary point k = (0, 1, 0)", "conduction_bottom_at": "near k = (0.03, 0, 0.31)", "valence_spin_splitting_meV": 0, "valence_spin_splitting_coefficient_α_eV_Å": 0, "conduction_spin_splitting_meV": 0, "conduction_spin_splitting_coefficient_α_eV_Å": 0}, "structure": {"cell": {"a": 6.966, "b": 12.155, "c": 6.679, "beta": 109.39}, "sites": [["Li", "2a", 0, 0, 0], ["Li", "4g", 0, 0.311, 0], ["La", "2d", 0, 0.5, 0.5], ["Bi", "4h", 0, 0.1646, 0.5], ["S", "4i", 0.2397, 0, 0.7581], ["S", "8j", 0.2472, 0.1693, 0.2403]], "relaxed_in": "r²SCAN", "starting_structure": "a calculated one from the Alexandria database"}, "ground_state": {"method": "r²SCAN", "program": "dft", "energy_above_hull_meV_per_atom": 19, "magnetic_order": "none"}, "notes_on_the_results": {"notes": ["Without the coupling, neither edge is a threefold level that lies clear of the other bands, so no split-off energy is given."]}, "run_times": {"this_property": ["r²SCAN+SOC single point with band energies (12 atoms, 36 k-points, with a search for the band edges over many further k-points): 20 s on 16 vCPUs (Intel Xeon)."]}}